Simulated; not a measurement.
{"formula": "MnCr2Se6", "space_group": "C2/m", "property": "relaxed structure and formation energy", "method": {"name": "r²SCAN+rVV10", "program": "dft", "known_error": "On layered crystals in our tests, it missed measured formation enthalpies by 0.08 eV per atom and volumes by 1.9% on average. Its competing phases and elements may have used any of our builds. Put on one zero, their energies agreed within 0.13 meV per atom in nine of ten, but about one magnetic run in fifty ended in another state."}, "notes": ["A learned potential took the relaxation's first steps, and DFT finished it. No distortion of lower symmetry was looked for, except any that an order of spins or orbitals brings, so the crystal may be unstable against one.", "The hull is built from a list of measured and predicted phases of these elements, in the same method. Most of those were relaxed by a learned potential and then loosely by DFT, which in a few left the potential's cell as it was.", "In our tests the cohesive energies of 22 transition metals missed by 0.4 eV per atom on average, and a compound carries its elements' errors in proportion.", "The states at the Fermi level are averaged over about 0.1 eV.", "A label such as Se1 counts that element's sites, in the structure's order.", "Our list of phases has no other structure of this formula, so none was compared.", "Without a U, r²SCAN+rVV10 can turn an insulating sulfide or selenide with moments into a metal, as r²SCAN did GaV₄S₈ in our tests, though most such metals had no gap in HSE06 either.", "r²SCAN+rVV10 can give a metal moments that are too large, or that the real one lacks, and can choose the wrong order."], "structure": {"cell": {"a": 12.906, "b": 3.535, "c": 8.343, "beta": 104.61}, "sites": [["Mn", "2a", 0, 0, 0], ["Cr", "4i", 0.3315, 0, 0.6628], ["Se", "4i", 0.0285, 0, 0.3052], ["Se", "4i", 0.3072, 0, 0.3591], ["Se", "4i", 0.3628, 0, 0.9713]], "relaxed_in": "r²SCAN+rVV10", "before_relaxation": {"source": "a calculated one from the Alexandria database", "space_group": "C2/m", "cell": {"a": 13.503, "b": 3.518, "c": 8.555, "beta": 108}, "sites": [["Mn", "2a", 0, 0, 0], ["Cr", "4i", 0.3266, 0, 0.6516], ["Se", "4i", 0.0354, 0, 0.3021], ["Se", "4i", 0.3068, 0, 0.3576], ["Se", "4i", 0.3658, 0, 0.962]]}}, "values": {"formation_energy_eV_per_atom": -0.676, "energy_above_hull_meV_per_atom": 17, "cohesive_energy_eV_per_atom": 3.69, "band_gap_eV": 0.0, "states_at_fermi_level_per_eV_per_atom": 0.38, "unenhanced_sommerfeld_coefficient_mJ_per_K2_per_mol_of_atoms": 0.9, "density_g_per_cm3": 5.71, "volume_Å3_per_atom": 20.46, "magnetic_order": "ferromagnetic", "kind_of_order_is_decided_in_this_method": true, "net_moment_μB_per_formula_unit": 7.58, "dimensions_of_bonding": 2, "is_polar": false, "nearest_neighbours_Å": {"Cr–Se": 2.47, "Mn–Se": 2.47}, "neighbours": {"Mn": "6 Se (4 at 2.47 and 2 at 2.48 Å) [MnSe₆ octahedron]", "Cr": "6 Se (1 at 2.47, 4 at 2.49 and 1 at 2.50 Å) [CrSe₆ octahedron]", "Se1": "1 Mn at 2.48 Å and 2 Cr at 2.49 Å", "Se2": "3 Cr (1 at 2.47 and 2 at 2.49 Å)", "Se3": "2 Mn at 2.47 Å and 1 Cr at 2.50 Å"}, "shortest_distances_of_other_pairs_Å": {"Cr–Cr": 3.47, "Mn–Mn": 3.53, "Mn–Cr": 3.56}, "lowest_mixture_of_other_formulas": [{"formula": "MnCr2Se4", "space_group": "Fd-3m", "share_of_atoms": 0.778, "formation_energy_eV_per_atom": -0.891, "structure_is_by_analogy": true}, {"formula": "Se", "share_of_atoms": 0.222}], "energy_above_that_mixture_meV_per_atom": 17}, "notes_on_the_results": {"notes": ["Through its 6 Se, Mn shares edges with 2 Mn and 4 Cr. Through its 6 Se, Cr shares edges with 2 Mn and 4 Cr.", "The strongest bonds, judged by their lengths, form layers, and the shortest contact between those is Se–Se at 3.48 Å.", "The formation energy is relative to antiferromagnetic δ-Mn (lower in r²SCAN+rVV10 than its usual form), antiferromagnetic bcc Cr and trigonal Se."]}, "run_times": {"relaxation_and_ground_state": ["The learned potential PET-OMat, first guess at the structure, which DFT may not use (9 atoms): 9 s on 4 vCPUs (Intel Xeon).", "r²SCAN+rVV10 single point (9 atoms, 60 k-points, spin-polarised): 13 s on 4 vCPUs (AMD EPYC).", "r²SCAN+rVV10 single point, 16 runs (spin-polarised, light settings): from 10 s (9 atoms, 384 k-points) to 42 s (36 atoms, 96 k-points) on 16 vCPUs (AMD EPYC), summing to 4.9 min.", "r²SCAN+rVV10 relaxation, 8 runs (spin-polarised): from 19 s (9 atoms, 240 k-points, 6 steps) to 2.1 min (36 atoms, 160 k-points, 5 steps) on 16 vCPUs (AMD EPYC), summing to 6.5 min.", "r²SCAN+rVV10 single point with band energies (9 atoms, 640 k-points, bands at 314 k-points, spin-polarised): 45 s on 16 vCPUs (AMD EPYC).", "Together these used 3.2 vCPU-hours."]}}